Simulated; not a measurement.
{"title": "A matched pair for the selective deposition of TaN: Ta(NMe₂)₅, with no inhibitor, on Cu(111) and on Si₃N₄", "precursor": "Ta(NMe₂)₅ [pentakis(dimethylamido)tantalum]", "series": ["Selective deposition: each precursor, with no inhibitor, on two surfaces. The first is bare Cu(111), and the second is amorphous Si₃N₄ with 4.3 NH₂ and 4.3 NH per nm²", "Selective deposition: Ta(NMe₂)₅ [pentakis(dimethylamido)tantalum], with no inhibitor, on two surfaces. The first is bare Cu(111), and the second is each member in turn"], "method": "Plane-wave PAW DFT, on periodic slabs. Learned potentials quenched any glass and proposed the poses and paths, and r²SCAN+rVV10 refined the lowest, so it gives the structures, bond lengths and charges. The other functionals' energies are single points on those structures, with hybrids only where the slab has a gap. A lower pose or path may exist, and only a few sorts of first reaction were searched.", "known_errors": "Such calculations failed our test of whether they predict a measured selectivity. A kinetic rule, which we fixed beforehand, turned their energies into a call of growth on one surface, on the other, or with no selectivity. It was right for 22 of 50 published cases (44%), where always saying “no selectivity” is right for 25. Of the 25 selective cases it got 6 and had 3 backwards, and it called 9 of the other 25 selective. Where all the functionals agreed it was right for 19 of 38. On 24 further cases it got 11, as does that same guess. This tests the slabs, the energies and that rule together, and says nothing of any one energy's accuracy. The simpler comparisons of rates that are given here weren't tested themselves, and neither they nor the methods' agreement should be read as a forecast of whether or where a film grows. Each surface is one small, ideal patch, which is taken to stay as it is. A rate is that of the most reactive site that was found, however scarce, so a face with few such sites can seem as reactive as one with many. Steps, grain boundaries, dirt, later reactions, the precursor's decomposition in the gas and the growth of nuclei are left out, so a ratio of first steps' rates isn't a film's selectivity. This method's transition states missed our check against measurements: r²SCAN+rVV10 put 18 of 19, mostly of small molecules on silicon and metals, lower against the gas than experiments do, and was off by 0.38 eV on average (76% of their mean size, or 3.7 decades in a rate at 250 °C), and rev-vdW-DF2 by 0.30 eV (59%). A second check judged r²SCAN+rVV10's mean errors by pass marks that we fixed beforehand. Its measurements are mostly of small molecules, and its desorptions mostly of weakly bound ones, near 200 K. The 55 free-energy barriers to desorption from metals were 22% off, mostly too high, which passes, but is no better than guessing one value for all (rev-vdW-DF2 was 30% off, mostly too low, and misses). Without Au and Ag r²SCAN+rVV10's error is 32%, which would miss. The 31 on bare oxides and graphite were 18% off, which passes (rev-vdW-DF2 was 29% off, and misses). The 20 prefactors of desorption were 1.5 decades off, mostly too high, which only just passes, but is no better than guessing one value for all. The 16 free-energy barriers to a first reaction on metals were 26% off, mostly too low, which misses (rev-vdW-DF2 was 26% off, mostly too low, and misses). The 14 free-energy barriers to a layer's decomposition on metals were 51% off, mostly too high, which misses, and is no better than guessing one value for all (rev-vdW-DF2 was 50% off, and misses). The worst was four times too high, in a perfect layer that left its fragments no free site, and 3 more layers gave no value. The 10 chances that a precursor reacts at a collision were 4.2 decades off, too high in 8, which misses, and is no better than guessing one value for all (rev-vdW-DF2 was 4.0 decades off, too high in 8, and misses). About half of those references are our estimates from the dose that saturates a face, whereas the calculation is for its best site. The 12 chances that H₂ or CH₄ reacts at a collision with a metal were 1.6 decades off, too high in 12, which passes (rev-vdW-DF2 was 1.0 decades off, too high in 10, and passes). The 43 full layers' densities were 27% off, which misses. On metals the outcome was right for 42 of 43 molecules that react on heating, and 18 of 27 that leave whole, which misses. Another 5 of its slowest cases hadn't ended. No rate was checked for a precursor of Mo, Ru or Hf, on a native oxide, or for any precursor on a layer. The Si₃N₄ slab isn't in its lowest form. The values here count from the slab as it was prepared, unless they say otherwise.", "definitions": "Energies are electronic ones, in eV, with no zero-point term. A binding energy, a top and a reaction energy count from the surface and the molecule apart, and are negative where they lie lower. A reaction's top is its highest saddle, or what stands in for one, and its products may lie higher still. Its barrier is that top above the whole molecule's bound state, as it's given. No barrier was searched between that state and the gas or a path's start, so the desorption barrier is taken as the binding's size. A reaction's values are those of the site where its path was followed, and its product may lie lower at another. A table of the fastest reaction's rates takes each method's own fastest at each temperature. A star marks what is bound to the surface, and ·H a molecule or ligand that has taken up a hydrogen.", "rates": {"about": "Rates are by transition-state theory, from each named method's energies on r²SCAN+rVV10's structures, with a value for each temperature. The spread is the range of the methods' logarithms. rev-vdW-DF2 and optB88-vdW are close kin, so their agreement shows little. Gases are ideal, with their translation, rigid rotation, symmetry number and spin. Calculated vibrations are r²SCAN+rVV10's harmonic ones, of the whole molecule and of the surface's light atoms that it engages. A small imaginary one counts as real, and any under 50 cm⁻¹ is raised to that. Estimated vibrations come from a rule of ours, which turns a gas's rigid motions into soft vibrations and is fitted to calculated ones, so their prefactors are only typical ones. On 919 calculated states, most of them outside that fit, it misses the free energy's thermal part by 12% on average (about 13-fold in a rate at 280 °C), and by far more with bulky ligands, so it's shifted to match a like calculated state where there is one. Every site is taken to cover 0.2 nm², to match the calculated one, to ignore its neighbours and to trap each molecule that strikes it while it's empty. Desorption follows from that by detailed balance. “At once” marks a constant over kT/h, about 10¹³ s⁻¹, where this theory fails and no spread is given. A reaction's rate is how fast an unreacted site is converted for good, if that were its only reaction. A product can fall back until its by-product leaves, or until a further step uses it up, which is assumed to take a second. Only the time that a site spends unreacted is counted, so a rate can exceed that step's. An H atom that splits off an arriving molecule on a metal is assumed not to return. The rate includes the wait for a molecule, so it can't exceed the collisions, and methods that all reach that limit may still differ on the barrier. Tunnelling, other conformers and a weakly bound molecule's free gliding are left out, so the spread isn't the whole error. These are single steps on an ideal face, and not rates of growth.", "celsius": [150, 250, 350], "pressures_Pa": {"precursor": 10}}, "surfaces": {"Cu(111)": {"is": "bare Cu(111)", "work_function_eV": {"r²SCAN+rVV10": 4.93}}, "Si₃N₄": {"is": "amorphous Si₃N₄ with 4.3 NH₂ and 4.3 NH per nm²", "note": "This is one patch of 1.2 nm² of one glass, whose sites differ from each other and from other patches'. Its top has tetrahedra that share an edge, which may be unusually reactive.", "slab's_band_edges_from_the_vacuum_eV": {"r²SCAN+rVV10": {"highest_filled": -4.53, "lowest_empty": -0.76}, "HSE06-D3(BJ)": {"highest_filled": -5.15, "lowest_empty": -0.75}}}}, "precursor_on_the_clean_surfaces": {"Cu(111)": {"cell": "0.88 nm², 64 atoms before the gas, 4×4 k-points and 510 eV", "doubts": ["Some of these results are doubtful; see the notes after them."], "whole_molecule": {"held_by": "no bond or hydrogen bond, going by distances", "shortest_distances_Å": {"its H to the face's Cu": 2.33}, "bader_charge_of_the_bound_molecule_e": 0.0, "binding_energy_eV": {"r²SCAN+rVV10": -1.32, "rev-vdW-DF2": -1.03, "optB88-vdW": -1.34, "spread": "0.31 eV (23%)"}, "vibrations": "calculated", "desorption": {"log10_prefactor_per_second_at_250_C": 18.3, "log10_rate_constant_per_second": {"r²SCAN+rVV10": [2.8, 5.8, 7.8], "rev-vdW-DF2": [6.3, 8.6, 10.1], "optB88-vdW": [2.6, 5.6, 7.6], "spread": [3.7, 3.0, 2.5]}}}, "fastest_reaction_by_r²SCAN+rVV10_at_250_C": {"equation": "Ta(NMe₂)₅ → C₁₀H₂₉N₅Ta* + H*, by C–H scission", "doubts": ["Some of these results are doubtful; see the notes after them."], "sort": "scission of one of its C–H bonds", "lengths_at_its_top_Å": {"C–H, parting": 1.8}, "bader_charge_of_the_gas's_atoms_at_its_end_e": -0.24, "barrier_eV": {"r²SCAN+rVV10": 0.67, "rev-vdW-DF2": 0.69, "optB88-vdW": 0.75, "spread": "0.08 eV (12%)"}, "top_eV": {"r²SCAN+rVV10": -0.65, "rev-vdW-DF2": -0.34, "optB88-vdW": -0.59, "spread": "0.31 eV (48%)"}, "reaction_energy_eV": {"r²SCAN+rVV10": -0.87, "rev-vdW-DF2": -0.47, "optB88-vdW": -0.72, "spread": "0.40 eV (46%)"}, "vibrations": "calculated", "log10_prefactor_per_second_at_250_C": 12.7, "notes_on_the_results": {"doubts": ["By r²SCAN+rVV10 at 250 °C its H could return within a second, so its rate holds only if that H is carried off.", "On its path the molecule comes near its periodic image, so the values include that contact."]}}, "log10_rate_of_the_fastest_reaction_per_site_per_second": {"r²SCAN+rVV10": [4.1, 4.0, 3.8], "rev-vdW-DF2": [3.2, 2.3, 1.7], "optB88-vdW": [4.0, 4.0, 3.5], "spread": [0.9, 1.7, 2.1]}, "other_reactions": [{"equation": "Ta(NMe₂)₅ → Ta(NMe₂)₄* + NMe₂*", "doubts": ["Some of these results are doubtful; see the notes after them."], "r²SCAN+rVV10": {"top_eV": -0.1, "reaction_energy_eV": -0.8}, "notes_on_the_results": {"doubts": ["At 250 °C its product mostly falls back.", "On its path the molecule comes near its periodic image, so the values include that contact."]}}], "notes_on_the_results": {"doubts": ["The bound molecule comes within 2.6 Å of its periodic image, so its energy includes that contact."]}}, "Si₃N₄": {"cell": "1.16 nm², 105 atoms before the gas, 1×1 k-points and 510 eV", "whole_molecule": {"held_by": "1 hydrogen bond between its N and the face's H", "shortest_distances_Å": {"its N to the face's H": 2.37}, "bader_charge_of_the_bound_molecule_e": -0.01, "binding_energy_eV": {"r²SCAN+rVV10": -1.04, "rev-vdW-DF2": -0.88, "optB88-vdW": -1.27, "HSE06-D3(BJ)": -1.15, "ωB97M-V": -1.2, "spread": "0.39 eV (38%)"}, "vibrations": "calculated", "desorption": {"log10_prefactor_per_second_at_250_C": 19.0, "log10_rate_constant_per_second": {"r²SCAN+rVV10": [7.8, 10.0, 11.4], "rev-vdW-DF2": [9.8, 11.6, 12.8], "optB88-vdW": [5.1, 7.8, 9.6], "HSE06-D3(BJ)": [6.5, 8.9, 10.5], "ωB97M-V": [5.9, 8.5, 10.1], "spread": [4.7, 3.8, 3.2]}}}, "fastest_reaction_by_r²SCAN+rVV10_at_250_C": {"equation": "N–H* + Ta(NMe₂)₅ → N–Ta(NMe₂)₄* + HNMe₂", "sort": "exchange of its NMe₂ with the face's N–H", "lengths_at_its_top_Å": {"N–H, parting": 1.27, "H–N, forming": 1.35, "Ta–N, forming": 2.55}, "barrier_eV": {"r²SCAN+rVV10": 0.65, "rev-vdW-DF2": 0.65, "optB88-vdW": 0.65, "HSE06-D3(BJ)": 0.64, "ωB97M-V": 0.71, "spread": "0.07 eV (11%)"}, "top_eV": {"r²SCAN+rVV10": -0.4, "rev-vdW-DF2": -0.23, "optB88-vdW": -0.62, "HSE06-D3(BJ)": -0.52, "ωB97M-V": -0.49, "spread": "0.39 eV (98%)"}, "reaction_energy_with_the_by_product_in_the_gas_eV": {"r²SCAN+rVV10": -0.52, "rev-vdW-DF2": -0.4, "optB88-vdW": -0.68, "HSE06-D3(BJ)": -0.79, "ωB97M-V": -0.73, "spread": "0.39 eV (75%)"}, "the_same_with_the_product_settled_to_a_lower_form_which_the_rates_do_not_use_eV": {"r²SCAN+rVV10": -0.69, "rev-vdW-DF2": -0.58, "optB88-vdW": -0.88, "HSE06-D3(BJ)": -0.96, "ωB97M-V": -0.88, "spread": "0.38 eV (55%)"}, "desorption_barrier_of_the_by_product_eV": {"r²SCAN+rVV10": 0.65, "rev-vdW-DF2": 0.53, "optB88-vdW": 0.7, "HSE06-D3(BJ)": 0.53, "ωB97M-V": 0.71, "spread": "0.18 eV (28%)"}, "vibrations": "calculated", "log10_prefactor_per_second_at_250_C": 11.7}, "log10_rate_of_the_fastest_reaction_per_site_per_second": {"r²SCAN+rVV10": [1.2, 0.3, -0.3], "rev-vdW-DF2": [-0.9, -1.4, -1.7], "optB88-vdW": [3.6, 2.4, 1.5], "HSE06-D3(BJ)": [2.6, 1.4, 0.6], "ωB97M-V": [2.3, 1.2, 0.4], "spread": [4.5, 3.8, 3.2]}}}, "comparison": {"about": "These are calculated steps on ideal slabs, and no forecast of whether or where a film grows, even where the methods agree. A rule that we built on such steps called 22 of 50 published cases of selective deposition rightly (44%), where always saying “no selectivity” gets 25. What follows comes from the same states as the rates above. The precursor's uptake is how often an empty site gains it for at least a second. Where the bound molecule stays that long, every collision is assumed to count, less any that a calculated saddle before that state turns back. Otherwise it's the collisions times the chance of its likeliest reaction that leaves its central atom there. It has a range where a product can fall back or carry that atom off, or where the whole molecule, if it ignored its neighbours, would fill most sites but leaves within a second, as the further step that uses that state up takes a second or no time. Where r²SCAN+rVV10 has a by-product leave within that second, its calculated exit is the further step, and gives no range.", "log10_of_the_precursor's_uptake_on_Cu(111)_over_that_on_Si₃N₄": {"r²SCAN+rVV10": [2.9, 3.8, 4.1], "rev-vdW-DF2": [4.1, 3.7, 3.4], "optB88-vdW": [0.5, 1.6, 2.1], "spread": [3.6, 2.2, 2.0]}, "at_250_C": "By r²SCAN+rVV10, on Cu(111) the precursor is taken up by reacting (Ta(NMe₂)₅ → C₁₀H₂₉N₅Ta* + H*, by C–H scission), at about 10^4 s⁻¹. On Cu(111) that holds only if the H that it loses doesn't return, which is unlikely unless it reacts further, as the step is uphill in free energy even with that H gone as H₂. On Si₃N₄ the precursor is taken up by reacting (N–H* + Ta(NMe₂)₅ → N–Ta(NMe₂)₄* + HNMe₂), at about 10^0 s⁻¹. Its calculated uptake is at least tenfold faster on Cu(111) by all 3 methods. It's over 1 s⁻¹ on both by r²SCAN+rVV10 and optB88-vdW."}, "run_times": {"about": "Measured hours of all the calculations that this pair draws on, most of which other records share. A card is a GPU.", "programs": ["dft", "dft", "PET-MAD-S 1.6.0", "dft-python", "simple-dftd3 1.7"], "r²SCAN+rVV10": {"core_hours": 748.46}, "rev-vdW-DF2": {"core_hours": 33.27}, "optB88-vdW": {"core_hours": 34.41}, "HSE06-D3(BJ)": {"core_hours": 7.07, "card_hours": 0.01}, "ωB97M-V": {"core_hours": 21.22, "card_hours": 0.01}, "searches, and other runs": {"core_hours": 202.82, "card_hours": 0.05}}}